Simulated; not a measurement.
{"formula": "YAt3", "space_group": "C2/m", "property": "one free layer's structure and bands, and the energy to peel it off the crystal", "method": {"name": "r²SCAN+rVV10, with HSE06 for the gap that is marked so", "program": "dft", "known_error": "In our tests its exfoliation energies lay within the wide scatter of measurements for three crystals and 35% under the one measurement for a fourth, the gaps of 11 monolayers were on average a fifth narrower than tunnelling spectra give on a substrate (which itself narrows them), and the ionisation energies of three dichalcogenides were within 0.15 eV of the usual values on a substrate, so that with the narrow gaps their affinities came out 0.4 to 0.6 eV too large, while wide-gap BN's ionisation energy was 1.5 eV too small. Those tests were all without HSE06."}, "notes": ["The layer's other figures leave out spin–orbit coupling.", "The layer was relaxed with about 14 Å of vacuum between its images, keeping its symmetry, and wasn't tested for distortions or unstable vibrations. Its cell is converged to about 0.3% by its stress, with any steps made between relaxations in fixed cells.", "The space group and the ground state are the bulk crystal's, as are the sizes of the errors in the later notes, though their warnings about the method hold for the layer too.", "The remaining notes are on the crystal's structure and ground state.", "Nearly all the compounds of At from which the hull is built are copies of like elements' compounds, so a missing competing phase is likelier than usual.", "Spin–orbit coupling, left out unless a result names it, is strong in At. In our r²SCAN tests it raised four astatides' formation energies by 0.2 eV per At atom, lowered KAtF₄'s by as much, and narrowed the astatides' gaps by up to 0.9 eV.", "The gap in r²SCAN+rVV10 is typically 20 to 30% too narrow, by our tests.", "With spin–orbit coupling a gap in r²SCAN+rVV10 is usually too narrow, so it needn't be nearer the real one than the gap without."], "caution": "Some of these results are doubtful; see the notes after them.", "structure": {"free_layer": {"layer_group_in_its_standard_setting": "p-31m", "cell": {"a": 7.663, "b": 7.663, "gamma": 120.0}, "columns": ["element", "x", "y", "height_Å"], "atoms": [["Y", 0.3333, 0.6667, 0.0], ["Y", 0.6667, 0.3333, 0.0], ["At", 0.0, 0.6601, -1.827], ["At", 0.3399, 0.3399, -1.827], ["At", 0.6601, 0.0, -1.827], ["At", 0.0, 0.3399, 1.827], ["At", 0.3399, 0.0, 1.827], ["At", 0.6601, 0.6601, 1.827]], "relaxed_in": "r²SCAN+rVV10"}, "bulk_crystal": {"cell": {"a": 7.642, "b": 13.228, "c": 7.622, "beta": 109.48}, "sites": [["Y", "4g", 0, 0.1668, 0], ["At", "4i", 0.2456, 0, 0.2567], ["At", "8j", 0.2472, 0.1686, 0.7468]], "relaxed_in": "r²SCAN+rVV10", "starting_structure": "a guess, made by putting other elements into another crystal's structure, with its cell estimated from like compounds, by learned potentials and a fit to DFT's volumes"}}, "values": {"exfoliation_energy_meV_per_Å2": 12.3, "exfoliation_energy_meV_per_atom": 77, "exfoliation_energy_from_a_better_stacking_meV_per_Å2": 12.9, "layer_band_gap_eV": 2.84, "layer_gap_is_direct": false, "layer_least_direct_gap_eV": 3.03, "layer_valence_top_at": "Γ", "layer_conduction_bottom_at": "M", "layer_band_gap_hse06_eV": 3.34, "layer_band_gap_with_spin_orbit_eV": 1.92, "layer_ionisation_energy_eV": 6.17, "layer_electron_affinity_eV": 3.33, "layer_magnetic_order": "none", "layer_thickness_between_outermost_nuclei_Å": 3.65, "layer_strain_when_freed_percent": 0.3, "layer_spacing_in_the_crystal_Å": 7.19, "shortest_contact_between_layers_Å": 4.35}, "ground_state": {"method": "r²SCAN+rVV10", "program": "dft", "energy_above_hull_meV_per_atom": 0, "magnetic_order": "none"}, "notes_on_the_results": {"notes": ["By an estimate from runs of rigid layers, the crystal would gain 0.6 meV/Å² by sliding its layers to another stacking.", "Where the edges lie is less sure than the gap, since other valleys may come close.", "In HSE06, by the DFT code, at the same positions and without spin–orbit coupling, the layer's gap is 3.34 eV, indirect by 0.22 eV. The crystal's gap in HSE06 is 3.00 eV.", "In the DFT code's r²SCAN+rVV10, the layer's gap is 1.92 eV with spin–orbit coupling and 2.84 eV without.", "The shortest contact between the crystal's layers is At–At, which may be partly a chemical bond, unlike those in the van der Waals crystals of our tests."]}, "run_times": {"this_property": ["r²SCAN+rVV10 single point, 10 runs (8 atoms): from 16 s (36 k-points) to 57 s (9 k-points, cell with vacuum) on 4 vCPUs, summing to 6.3 min.", "r²SCAN+rVV10 relaxation in a fixed cell, 4 runs (8 atoms, 9 k-points, cell with vacuum, 3 steps): 2.0 to 2.1 min each on 4 vCPUs (Intel Xeon), summing to 8.3 min.", "r²SCAN+rVV10 single point with band energies, 4 runs (8 atoms, 9 k-points, bands at 31 k-points, cell with vacuum): 11 to 24 s each on 16 vCPUs, summing to 64 s.", "HSE06 single point (8 atoms, 12 k-points, cell with vacuum): 30 s on 32 vCPUs (Intel Xeon).", "HSE06 single point with band energies (8 atoms, 3×3×3 k-mesh, bands at 2 k-points): 31 s on 16 vCPUs (Intel Xeon).", "r²SCAN+rVV10+SOC single point with band energies, 2 runs (8 atoms, 12 k-points, cell with vacuum): 69 s (bands at 9 k-points) and 23 min (with a search for the band edges over many further k-points) on 16 vCPUs.", "Together these used 8.0 vCPU-hours."]}}